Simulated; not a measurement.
{"formula": "Co8Pt3", "space_group": "C2/m", "property": "surface energy and work function", "of": {"face": "(3 1 -2)", "termination": "Co8Pt3, with Co8Pt3 at 2.11 Å beneath it as cut"}, "method": {"name": "r²SCAN on a slab", "program": "dft", "known_error": "In our r²SCAN tests on four faces of Fe and Ni, work functions were 0.25 to 1.0 eV too low, and Fe's mean surface energy matched measurement; other magnets' are untested."}, "notes": ["The slab was started in the crystal's magnetic order, and no other was tried at the face.", "The surface stress is rough: in our test on one face of a metal, it went from 0.8 to 1.9 N/m with the mesh and the thickness.", "The moments are sizes, for each element's outermost atoms, however deep those lie. Each is within a sphere whose radius is about 0.4 of its atom's shortest bond, so a change in that bond at the face changes the value by that alone.", "The cut breaks 28.3 Co–Pt (2.55 to 2.65 Å) and 23.6 Co–Co (2.51 to 2.71 Å) bonds per nm², for the two new faces together.", "The slab is bare and stoichiometric. A learned potential (PET-OMat) chose its cut and starting positions, from which r²SCAN relaxed it. A reconstruction may have been missed, and no other thickness was tried.", "The values leave out spin–orbit coupling.", "The remaining notes are on the crystal's structure and ground state.", "r²SCAN puts the magnetic metals Cr, Fe and Co too low in energy beside many of their compounds, so one that has been made can seem unstable, most of all where that element is among its competing phases.", "r²SCAN can give a metal moments that are too large, or that the real one lacks, and can choose the wrong order."], "values": {"surface_energy_J_per_m2": 1.93, "work_function_eV": 5.02, "tensile_surface_stress_averaged_over_directions_N_per_m": 2.3, "outer_atoms_move_out_from_slab_middle_A": {"Co": -0.09, "Pt": 0.06}, "moment_within_spheres_of_topmost_atoms_μB": {"Co": 2.1, "Pt": 0.36}, "their_moment_within_spheres_in_the_crystal_μB": {"Co": 2.05, "Pt": 0.36}}, "structure": {"cell": {"a": 8.157, "b": 3.668, "c": 9.324, "beta": 105.6}, "sites": [["Co", "4i", 0.1828, 0, 0.2718], ["Co", "4i", 0.2728, 0, 0.9107], ["Co", "4i", 0.3563, 0, 0.5462], ["Co", "4i", 0.4542, 0, 0.1807], ["Pt", "2a", 0, 0, 0], ["Pt", "4i", 0.0915, 0, 0.6413]], "relaxed_in": "r²SCAN", "starting_structure": "a calculated one from the Alexandria database", "slab": {"atoms": 55, "thickness_A": 10.6, "surface_cell": {"a": 6.85, "b": 9.3, "gamma": 86.7}}}, "ground_state": {"method": "r²SCAN", "program": "dft", "energy_above_hull_meV_per_atom": 54, "magnetic_order": "ferromagnetic"}, "run_times": {"this_property": ["The learned potential PET-OMat, first guess at the structure, which DFT may not use (11 atoms): 67 s on 4 vCPUs (Intel Xeon).", "The learned potential PET-OMat, screening and relaxations of candidate slabs, 3 runs (at most 96 atoms): from 23 s (1 face) to 4.5 min (20 faces) on 16 vCPUs, summing to 5.3 min.", "r²SCAN relaxation in a fixed cell, 3 runs (spin-polarised, cell with vacuum, 5 steps): from 2.5 min (66 atoms, 20 k-points) to 3.6 min (55 atoms, 24 k-points) on 16 vCPUs (AMD EPYC), summing to 9.6 min.", "r²SCAN single point, 5 runs (spin-polarised): from 2.3 min (11 atoms, 1,512 k-points) to 4.3 min (66 atoms, 42 k-points, cell with vacuum) on 16 vCPUs (AMD EPYC), summing to 17 min.", "r²SCAN single point (11 atoms, 1,488 k-points, spin-polarised): 7 s on one H100 GPU.", "Together these used 8.7 vCPU-hours and 7 s of an H100.", "These runs were for 3 cuts of its faces together."]}}